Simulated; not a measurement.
{"series": "Capture at the levels of N_O in β-Ga₂O₃", "what_changes": "the charge", "about": "These values are gathered from the members' own records, and the series may have further members that aren't given here. A pair of members is compared in the methods that have both. The methods disagree on it if two put it in opposite orders, each by more than any stated margin, and it's otherwise too close to tell if one is within that margin. Signs are counted likewise. A percentage is null where the mean size is within the margin. Agreement between methods doesn't show that they're right.", "quantities": [{"quantity": "the level above the valence band, in eV", "methods_and_checks": ["DFT, in supercells of 120 to 224 sites, with the screened hybrid HSE06, r²SCAN with 1/ε∞ of exact exchange (DD-r²SCAN), the middle-range hybrid HISS and plain r²SCAN. Each has its own band edges and its own curves, along the line between the two charges' minima. A small v is a vacancy. HSE06's levels passed their lab check, missing 55 measured ones, mostly in Si, Ge and GaN, by 0.13 eV on average (10% of the gap), while HISS's and r²SCAN's failed it. HSE06's differences within a host missed by 0.14 eV, nearly their own mean size, its only three in oxides were about 0.4 eV too shallow, and no gate oxide or silicon nitride was checked."], "members": [{"member": "(+4/+3)", "note": "It lies on site 1 of O's 3 kinds (3 Ga at a mean 1.91 Å in the crystal). +3 is never the stable charge. Its own record has further notes. In N_O(+4), N has left its site. In N_O(+3), N has left its site.", "HSE06": 1.09, "DD-r²SCAN": 1.86, "HISS": 1.77, "r²SCAN": 0.19}, {"member": "(+1/0)", "note": "It lies on site 3 of O's 3 kinds (3 Ga at a mean 1.87 Å in the crystal). Its own record has further notes.", "HSE06": 1.61, "DD-r²SCAN": 2.01, "HISS": 2.1, "r²SCAN": 0.54}], "agreement": {"margin": 0.03, "all methods": {"on_each_member's_sign": {"agree": 2, "disagree": 0}, "on_each_pair's_order": {"disagree": 0}}, "DD-r²SCAN against HSE06": {"on_each_member's_sign": {"agree": 2, "disagree": 0}, "on_each_pair's_order": {"disagree": 0}, "mean_difference": 0.585, "mean_absolute_difference_as_percent_of_the_mean_size": 43.3, "mean_absolute_difference_in_changes_between_members_as_percent_of_their_mean_size": 71.2}, "HISS against HSE06": {"on_each_member's_sign": {"agree": 2, "disagree": 0}, "on_each_pair's_order": {"disagree": 0}, "mean_difference": 0.585, "mean_absolute_difference_as_percent_of_the_mean_size": 43.3, "mean_absolute_difference_in_changes_between_members_as_percent_of_their_mean_size": 36.5}, "r²SCAN against HSE06": {"on_each_member's_sign": {"agree": 2, "disagree": 0}, "on_each_pair's_order": {"disagree": 0}, "mean_difference": -0.985, "mean_absolute_difference_as_percent_of_the_mean_size": 73.0, "mean_absolute_difference_in_changes_between_members_as_percent_of_their_mean_size": 32.7}}}, {"quantity": "the mean of the two charges' relaxation energies, in eV", "methods_and_checks": ["DFT, in supercells of 120 to 224 sites, with the screened hybrid HSE06, r²SCAN with 1/ε∞ of exact exchange (DD-r²SCAN), the middle-range hybrid HISS and plain r²SCAN. Each has its own band edges and its own curves, along the line between the two charges' minima. A small v is a vacancy. These missed their lab check: 20 in HSE06, mostly in GaN, were too large by 0.17 eV on average (53% of their mean), as an offset and not a factor, though changes within a host were good to 28%."], "members": [{"member": "(+4/+3)", "note": "It lies on site 1 of O's 3 kinds (3 Ga at a mean 1.91 Å in the crystal). +3 is never the stable charge. Its own record has further notes. In N_O(+4), N has left its site. In N_O(+3), N has left its site. r²SCAN's rests on an extended curve.", "HSE06": 1.71, "DD-r²SCAN": 1.8, "HISS": 1.82, "r²SCAN": 1.53}, {"member": "(+1/0)", "note": "It lies on site 3 of O's 3 kinds (3 Ga at a mean 1.87 Å in the crystal). Its own record has further notes. HSE06's, DD-r²SCAN's, HISS's and r²SCAN's rest on an extended curve.", "HSE06": 3.17, "DD-r²SCAN": 3.41, "HISS": 3.73, "r²SCAN": 2.54}], "agreement": {"margin": 0.03, "all methods": {"on_each_member's_sign": {"agree": 2, "disagree": 0}, "on_each_pair's_order": {"disagree": 0}}, "DD-r²SCAN against HSE06": {"on_each_member's_sign": {"agree": 2, "disagree": 0}, "on_each_pair's_order": {"disagree": 0}, "mean_difference": 0.165, "mean_absolute_difference_as_percent_of_the_mean_size": 6.8, "mean_absolute_difference_in_changes_between_members_as_percent_of_their_mean_size": 10.3}, "HISS against HSE06": {"on_each_member's_sign": {"agree": 2, "disagree": 0}, "on_each_pair's_order": {"disagree": 0}, "mean_difference": 0.335, "mean_absolute_difference_as_percent_of_the_mean_size": 13.7, "mean_absolute_difference_in_changes_between_members_as_percent_of_their_mean_size": 30.8}, "r²SCAN against HSE06": {"on_each_member's_sign": {"agree": 2, "disagree": 0}, "on_each_pair's_order": {"disagree": 0}, "mean_difference": -0.405, "mean_absolute_difference_as_percent_of_the_mean_size": 16.6, "mean_absolute_difference_in_changes_between_members_as_percent_of_their_mean_size": 30.8}}}, {"quantity": "the classical barrier to capturing an electron, in eV, where the level is in the gap and the curves give one under 2.5", "methods_and_checks": ["DFT, in supercells of 120 to 224 sites, with the screened hybrid HSE06, r²SCAN with 1/ε∞ of exact exchange (DD-r²SCAN), the middle-range hybrid HISS and plain r²SCAN. Each has its own band edges and its own curves, along the line between the two charges' minima. A small v is a vacancy. These missed their lab check: half of 16 in HSE06 were 0.12 to 2.3 eV where the measured activation energy is under 0.09, so a high one doesn't show that the real capture is slow."], "members": [{"member": "(+4/+3)", "note": "It lies on site 1 of O's 3 kinds (3 Ga at a mean 1.91 Å in the crystal). +3 is never the stable charge. Its own record has further notes. In N_O(+4), N has left its site. In N_O(+3), N has left its site. r²SCAN's rests on an extended curve."}, {"member": "(+1/0)", "note": "It lies on site 3 of O's 3 kinds (3 Ga at a mean 1.87 Å in the crystal). Its own record has further notes. HSE06's is 0.1 to 0.2, by where the extension begins. DD-r²SCAN's, HISS's and r²SCAN's rest on an extended curve.", "DD-r²SCAN": 0.07}]}, {"quantity": "the classical barrier to capturing a hole, in eV, where the level is in the gap and the curves give one under 2.5", "methods_and_checks": ["DFT, in supercells of 120 to 224 sites, with the screened hybrid HSE06, r²SCAN with 1/ε∞ of exact exchange (DD-r²SCAN), the middle-range hybrid HISS and plain r²SCAN. Each has its own band edges and its own curves, along the line between the two charges' minima. A small v is a vacancy. These missed their lab check: half of 16 in HSE06 were 0.12 to 2.3 eV where the measured activation energy is under 0.09, so a high one doesn't show that the real capture is slow."], "members": [{"member": "(+4/+3)", "note": "It lies on site 1 of O's 3 kinds (3 Ga at a mean 1.91 Å in the crystal). +3 is never the stable charge. Its own record has further notes. In N_O(+4), N has left its site. In N_O(+3), N has left its site.", "HSE06": 0.07, "DD-r²SCAN": 0.0, "HISS": 0.0}, {"member": "(+1/0)", "note": "It lies on site 3 of O's 3 kinds (3 Ga at a mean 1.87 Å in the crystal). Its own record has further notes.", "DD-r²SCAN": 0.05}]}]}